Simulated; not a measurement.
{"formula": "ZnAs2", "space_group": "P2_1/c", "property": "point defect", "of": {"defect": "Si on As's site", "site": ["As", "4e", 0.3852, 0.5759, 0.7194]}, "method": {"name": "HSE06 supercell at one k-point, with the atoms held where r²SCAN left them after a search in PBEsol, and corrected for its size", "program": "VASP 6.6.1, with our DFT code for the band gap and the permittivities, and pydefect 0.10.1 for the correction", "known_error": "Only two deep acceptors' levels were checked, which were 0.06 and 0.13 eV deeper than measured."}, "notes": ["Only the nearest neighbours are listed, so longer bonds may be left out.", "A shallow level's depth isn't the hybrid's own, since the model takes its mass and permittivity from the study in r²SCAN."], "caution": "Some of these results are doubtful; see the notes after them.", "values": {"host_band_gap_eV": 0.91, "stable_charges": [0, -1], "transition_levels": [{"charges": "0/-1", "above_valence_band_eV": 0.03, "below_conduction_band_eV": 0.88, "kind": "shallow acceptor"}]}, "structure": {"cell": {"a": 9.274, "b": 7.69, "c": 8.015, "beta": 102.48}, "sites": [["Zn", "4e", 0.0817, 0.2493, 0.3946], ["Zn", "4e", 0.3888, 0.6002, 0.2232], ["As", "4e", 0.067, 0.7442, 0.8924], ["As", "4e", 0.2377, 0.5127, 0.4329], ["As", "4e", 0.2434, 0.5082, 0.9364], ["As", "4e", 0.3852, 0.5759, 0.7194]], "relaxed_in": "r²SCAN", "starting_structure": "a measured one from the Crystallography Open Database"}, "ground_state": {"method": "r²SCAN", "program": "our DFT code", "energy_above_hull_meV_per_atom": 0, "magnetic_order": "none"}, "notes_on_the_results": {"notes": ["Charges from +1 to −1 were calculated, in a supercell of 48 atoms whose images lie 10.9 Å apart. There, at one mean-value k-point, away from Γ, VASP relaxed eight defect structures with PBEsol, and then, with r²SCAN, the best at each charge that the defect held. A relaxation stops, often at its first step in the second functional, once it is predicted to gain under 4 meV more in the first or 8 meV in the second, and that gain is counted. One that runs out of steps may have up to 50 meV left. The size correction (after Kumagai and Oba) uses a static permittivity of 11.2 to 12.5 by axis, from our DFT code's perturbation theory with r²SCAN. That functional gives this crystal a direct gap of only 0.52 eV, so the permittivity is a rough one, from a coarse k-mesh that avoids the points of high symmetry. Of three sites it is on the one that is lowest at a charge of −1, by 0.05 and 0.19 eV in PBEsol. Its other charges were started only there, and on another site its levels may differ. Of the four sites that As has, only three were calculated.", "VASP then ran HSE06 on two of the defect's structures and on the perfect cell, with the atoms held. Those are the states that were stable in r²SCAN or might become so, and the hybrid hasn't tested any other charge. The valence-band top is the perfect cell's highest level, moved by r²SCAN's step from its k-point to the true top, and the gap of 0.9 eV is HSE06's by our DFT code.", "As the Fermi level rises through the gap, the defect's charge goes from 0 to −1. (0/−1) is shallow: no deeper state of its hole was found, and a hydrogen-like model with a calculated band mass of 0.3 free-electron masses binds it by roughly 0.03 eV. No positive state was found to be stable in the gap.", "Counting from the valence-band top, the study from r²SCAN's energies, in the same gap, has (0/−1) shallow, about 0.03 eV from the valence-band top by a hydrogen-like model.", "At a charge of −1, it has 2 Zn at 2.36 to 2.39 Å and 2 As at 2.39 Å, where As had 2 Zn at 2.45 to 2.49 Å and 2 As at 2.45 Å.", "In HSE06 some of the charge is in a band at a charge of 0, so that state is left out.", "These further numbers aren't settled. A state at a charge of 0 isn't counted, since some of the charge is in a band. If it is counted, then by HSE06's own states, at 0 and −1, (0/−1) lies 0.21 eV above the valence-band top. The energy of so spread a hole depends on the cell. At its one k-point, the perfect crystal's highest filled level lies 0.18 eV below the valence-band top, and the hole gains up to 0.12 eV by exchange with itself.", "The remaining notes are on the crystal's structure and ground state.", "At its size, the gap in r²SCAN is typically 20 to 40% too narrow, by our tests, and can be under half the real one."]}, "run_times": {"this_property": ["Our DFT code, r²SCAN single point (24 atoms, 3×3×3 k-mesh): 22 s on 4 vCPUs (AMD EPYC).", "Our DFT code, HSE06 single point with band energies (24 atoms, 30 k-points, bands at 2 k-points): 3.9 min on 32 vCPUs (AMD EPYC).", "Our DFT code, r²SCAN single point with band energies (24 atoms, 36 k-points, bands at 4 k-points): 10 s on 16 vCPUs (AMD EPYC).", "Our DFT code, r²SCAN DFPT permittivity and Born charges with their ground state (24 atoms, 18 k-points): 9.9 min on 16 vCPUs (AMD EPYC).", "Our DFT code, r²SCAN DFPT Γ-point phonons with their ground state (24 atoms, 18 k-points): 60 min on 16 vCPUs (AMD EPYC).", "pydefect, finite-size charge corrections, 8 runs: 2 to 3 s each on 4 vCPUs (AMD EPYC), summing to 17 s.", "Its runs, timed or not, include those on the perfect crystal, and the semilocal search for the defect's structures."]}}